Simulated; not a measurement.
{"formula": "K2Pd(CN)4", "space_group": "P2_1/c", "property": "dielectric response", "method": {"name": "r²SCAN perturbation theory, at 0 K", "program": "dft", "known_error": "In our tests against measurements, in r²SCAN, electronic permittivities under 5, in transition metals' compounds, were typically 10% off (4 crystals), and static ones under 20 were 4% off (85, mostly measured at room temperature)."}, "notes": ["The indices and the reflectance, at normal incidence, hold well below the gap and above the vibrations, and the polarisability is by Clausius and Mossotti's relation. A single permittivity is a mean over directions, and the single index and the reflectance follow from the mean electronic permittivity. The principal indices are listed lowest first, and the birefringence is their spread.", "Tensors have x along a and y in the plane of a and b, and a Born tensor is that of the atom at its site's listed position, with a row for each direction of the field. An element's sites are numbered in the structure's order.", "The listed frequencies are harmonic, at Γ and transverse, with each degenerate set given once. Stability away from Γ wasn't calculated.", "The remaining notes are on the crystal's structure and ground state.", "The gap in r²SCAN is typically 20 to 30% too narrow, by our tests."], "caution": "Some of these results are doubtful; see the notes after them.", "values": {"static_permittivity": 4.51, "electronic_permittivity": 2.39, "ionic_permittivity": 2.11, "refractive_index": 1.55, "principal_refractive_indices": [1.414, 1.588, 1.63], "birefringence": 0.216, "reflectance_below_the_gap": 0.046, "electronic_polarisability_Å3_per_formula_unit": 16.9, "static_permittivity_tensor": [[3.57, 0, -0.25], [0, 4.41, 0], [-0.25, 0, 5.54]], "electronic_permittivity_tensor": [[2.18, 0, -0.25], [0, 2.66, 0], [-0.25, 0, 2.35]], "born_charges_e": [{"site": "K", "mean": 1.2, "tensor": [[1.13, 0.03, -0.02], [0.01, 1.3, 0.01], [-0.02, -0.17, 1.16]]}, {"site": "Pd", "mean": -0.14, "tensor": [[0.19, -0.12, 0.38], [-0.1, -0.39, -0.06], [0.3, -0.06, -0.23]]}, {"site": "C1", "mean": 0.32, "tensor": [[0.1, 0.2, -0.21], [0.18, 0.65, -0.08], [-0.19, -0.12, 0.21]]}, {"site": "C2", "mean": 0.31, "tensor": [[0.09, 0.06, -0.31], [0.04, 0.4, -0.21], [-0.25, -0.21, 0.45]]}, {"site": "N1", "mean": -0.89, "tensor": [[-0.71, 0.25, 0.09], [0.23, -1.3, -0.23], [0.1, -0.24, -0.65]]}, {"site": "N2", "mean": -0.87, "tensor": [[-0.7, -0.13, 0.25], [-0.13, -0.85, 0.27], [0.21, 0.23, -1.06]]}], "infrared_active_frequencies_cm-1": [22, 29, 54, 68, 71, 80, 98, 110, 121, 125, 128, 139, 139, 167, 169, 183, 186, 385, 387, 396, 396, 425, 425, 449, 449, 498, 498, 506, 506, 2171, 2173, 2181, 2181], "permittivity_that_each_adds": [0.0, 0.44, 0.04, 0.02, 0.01, 0.01, 0.14, 0.14, 0.37, 0.19, 0.18, 0.02, 0.0, 0.0, 0.29, 0.14, 0.04, 0.02, 0.0, 0.0, 0.03, 0.0, 0.0, 0.0, 0.0, 0.0, 0.0, 0.0, 0.0, 0.0, 0.0, 0.0, 0.0], "other_optical_frequencies_cm-1": [50, 56, 74, 89, 98, 102, 103, 116, 123, 127, 156, 156, 174, 185, 302, 304, 307, 307, 322, 324, 420, 420, 436, 437, 459, 460, 2186, 2188, 2213, 2213], "highest_polar_longitudinal_frequency_cm-1": 2187}, "structure": {"cell": {"a": 4.304, "b": 7.831, "c": 13.279, "beta": 93.23}, "sites": [["K", "4e", 0.2791, 0.0468, 0.6551], ["Pd", "2a", 0, 0, 0], ["C", "4e", 0.157, 0.221, 0.9504], ["C", "4e", 0.1601, 0.6228, 0.3832], ["N", "4e", 0.2452, 0.1464, 0.425], ["N", "4e", 0.2472, 0.7004, 0.3155]], "relaxed_in": "r²SCAN", "starting_structure": "a calculated one from the Materials Project"}, "ground_state": {"method": "r²SCAN", "program": "dft", "energy_above_hull_meV_per_atom": 94, "magnetic_order": "none"}, "notes_on_the_results": {"notes": ["Of the 2.11 that the ions add to the mean permittivity, 0.44 comes from the vibration at 29 cm⁻¹ (kinetic energy 45% Pd, 18% K, 18% C and 18% N), 0.37 from that at 121 cm⁻¹ (62% N and 27% K) and 0.29 from that at 169 cm⁻¹ (60% N and 31% K). The polar vibrations' mean frequency, weighted by what each adds and taken over inverse squares, is 57 cm⁻¹.", "The lowest optical vibration's kinetic energy is 47% Pd, 22% K, 17% C and 14% N, and the highest one's 57% C and 43% N.", "The lowest vibration at Γ, at 22 cm⁻¹, is too near zero to tell whether the crystal would distort.", "The structure's symmetry forbids piezoelectricity."]}, "run_times": {"this_property": ["r²SCAN DFPT Γ-point phonons, permittivity and Born charges with their ground state (22 atoms, 30 k-points, further k-points of its own for the field's response): 71 s on 16 vCPUs (Intel Xeon)."]}}